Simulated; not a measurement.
{"formula": "Au4ZnIn2Sn3", "space_group": "P3m1", "property": "optical response and colour of a metal", "method": {"name": "r²SCAN", "program": "dft", "known_error": "In our tests on 21 metals, its reflectance near 633 nm missed the measured one by 4 percentage points in the median, but by 19 to 28 in copper, TiN and AuAl₂, and in an earlier test by 38 in VN."}, "notes": ["The spectrum is that of independent particles, without local fields or spin–orbit coupling. The free electrons' damping isn't calculated, but taken as 0.1 eV. The transitions between bands are smeared by 0.1 eV, and their lifetimes, which would smooth peaks and dips, are left out.", "A reflectance is a flat surface's at normal incidence, and the colour is that of its mirror reflection in daylight. They and ε are means over polarisations. The film is free-standing and has that mean ε, and the sunlight is AM1.5G. The sphere is far smaller than the wavelength, and a value for a range is a mean over photon energy.", "r²SCAN puts the filled d bands of Au too high, so any transitions from them begin too low, in a true metal by some tenths of an eV.", "The lowest plasmon is taken as the first energy at which ε₁ rises through zero with an ε₂ under 2, or under 5 if that zero is sharp. The strongest peak of energy loss can lie far higher. Over 8 eV ε₁ often grazes zero, so the plasmon can be many eV wide, and another zero could have counted. Its energy hasn't been tested against measurement."], "values": {"unscreened_plasma_energy_of_free_electrons_eV": 6.06, "least_unscreened_plasma_energy_over_polarisations_eV": 3.85, "polarisation_of_plasmon_and_onset": "across c", "lowest_plasmon_eV": 11.57, "interband_onset_eV": null, "reflectance_percent": {"450 nm": 75, "550 nm": 76, "633 nm": 76, "650 nm": 75}, "permittivity_at_633_nm": {"ε1": -22, "ε2": 28}, "interband_ε2": {"0.5 eV": 75, "0.75 eV": 55, "1 eV": 53, "1.25 eV": 51, "1.5 eV": 43, "2 eV": 26, "3 eV": 8.8, "5 eV": 4.0}, "plasmonic_quality_−ε1/ε2_at_633_nm": 0.76, "colour_CIELAB": {"L*": 90, "a*": 0, "b*": 1, "C*": 1}, "sunlight_absorbed_by_an_opaque_piece_percent": 24, "daylight_through_a_10_nm_film_percent": 16, "width_of_hyperbolic_range_eV": 0.0, "absorption_of_a_small_sphere_in_water_um2_per_um3": {"400 to 700 nm": 9.9, "700 to 1350 nm": 2.5}, "mean_interband_ε2_from_800_to_2500_nm": 53}, "structure": {"cell": {"a": 4.44, "c": 13.272}, "sites": [["Au", "1a", 0, 0, 0], ["Au", "1a", 0, 0, 0.2142], ["Au", "1b", "1/3", "2/3", 0.494], ["Au", "1b", "1/3", "2/3", 0.7062], ["Zn", "1a", 0, 0, 0.4189], ["In", "1b", "1/3", "2/3", 0.2919], ["In", "1b", "1/3", "2/3", 0.9235], ["Sn", "1a", 0, 0, 0.7829], ["Sn", "1c", "2/3", "1/3", 0.11], ["Sn", "1c", "2/3", "1/3", 0.5831]], "relaxed_in": "r²SCAN", "starting_structure": "a calculated one, made by putting other elements into a structure from the Materials Project or the Crystallography Open Database and relaxing it with the learned potential PET-OMat"}, "ground_state": {"method": "r²SCAN", "program": "dft", "energy_above_hull_meV_per_atom": 23, "magnetic_order": "none"}, "notes_on_the_results": {"notes": ["The free electrons' plasma energy is 6.06 eV (6.9 across c and 3.9 along c). The plasmon is given for light polarised across c, where the crystal conducts best. With the transitions between bands, the lowest plasmon lies at 11.57 eV, where that polarisation's ε₁ rises through zero and ε₂, with the free electrons' part, is 1.3.", "For light polarised across c, the ε₂ of the transitions between bands is already over 1 at 0.3 eV, the lowest energy that is looked at, so no onset is given. A clear window, in which it stays under 1 just above the plasmon, is looked for only where the plasmon lies under 5 eV.", "At 633 nm, depending on the polarisation, it reflects 78% across c and 72% along c, a contrast of 6 points.", "The absorption of a small sphere of it in water has no strong, clear peak between 0.5 and 5 eV, but rises to 132 μm² per μm³ by 5 eV. The sphere's plasmon needs ε₁ near −3.5 and a small ε₂.", "From 0.68 eV to 1.25 eV, ε₁ is negative for one polarisation and positive for another. But to count as hyperbolic it has to be larger in size than ε₂ in both, and no such range is 0.05 eV wide. Within that stretch it comes nearest at 0.84 eV, where ε is −54 + 60i across c and 20 + 62i along c."]}, "run_times": {"this_property": ["r²SCAN single point with independent-particle optics (10 atoms, 400 k-points, 144 bands, k·p interpolation between the k-points): 2.9 min on 4 vCPUs (AMD EPYC)."]}}